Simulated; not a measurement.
{"formula": "HfZrPt2", "space_group": "Amm2", "property": "optical response and colour of a metal", "method": {"name": "r²SCAN", "program": "dft", "known_error": "In our tests on 21 metals, its reflectance near 633 nm missed the measured one by 4 percentage points in the median, but by 19 to 28 in copper, TiN and AuAl₂, and in an earlier test by 38 in VN."}, "notes": ["The spectrum is that of independent particles, without local fields or spin–orbit coupling. The free electrons' damping isn't calculated, but taken as 0.1 eV. The transitions between bands are smeared by 0.1 eV, and their lifetimes, which would smooth peaks and dips, are left out.", "A reflectance is a flat surface's at normal incidence, and the colour is that of its mirror reflection in daylight. They and ε are means over polarisations. The film is free-standing and has that mean ε, and the sunlight is AM1.5G. The sphere is far smaller than the wavelength, and a value for a range is a mean over photon energy.", "The lowest plasmon is taken as the first energy at which ε₁ rises through zero with an ε₂ under 2, or under 5 if that zero is sharp. The strongest peak of energy loss can lie far higher. Over 8 eV ε₁ often grazes zero, so the plasmon can be many eV wide, and another zero could have counted. Its energy hasn't been tested against measurement."], "values": {"unscreened_plasma_energy_of_free_electrons_eV": 3.92, "least_unscreened_plasma_energy_over_polarisations_eV": 3.3, "polarisation_of_plasmon_and_onset": "along b", "lowest_plasmon_eV": 13.89, "interband_onset_eV": null, "reflectance_percent": {"450 nm": 47, "550 nm": 49, "633 nm": 54, "650 nm": 54}, "permittivity_at_633_nm": {"ε1": -1.6, "ε2": 20}, "interband_ε2": {"0.5 eV": 56, "0.75 eV": 51, "1 eV": 46, "1.25 eV": 31, "1.5 eV": 23, "2 eV": 18, "3 eV": 13, "5 eV": 13}, "plasmonic_quality_−ε1/ε2_at_633_nm": 0.08, "colour_CIELAB": {"L*": 76, "a*": 3, "b*": 4, "C*": 5}, "sunlight_absorbed_by_an_opaque_piece_percent": 43, "daylight_through_a_10_nm_film_percent": 29, "width_of_hyperbolic_range_eV": 0.0, "absorption_of_a_small_sphere_in_water_um2_per_um3": {"400 to 700 nm": 16, "700 to 1350 nm": 5.3}, "mean_interband_ε2_from_800_to_2500_nm": 41}, "structure": {"cell": {"a": 4.278, "b": 3.411, "c": 10.36}, "sites": [["Hf", "2a", 0, 0, 0], ["Zr", "2b", 0.5, 0, 0.2832], ["Pt", "2a", 0, 0, 0.7336], ["Pt", "2b", 0.5, 0, 0.5487]], "relaxed_in": "r²SCAN", "starting_structure": "a calculated one from the Open Quantum Materials Database"}, "ground_state": {"method": "r²SCAN", "program": "dft", "energy_above_hull_meV_per_atom": 1, "magnetic_order": "none"}, "notes_on_the_results": {"notes": ["The free electrons' plasma energy is 3.92 eV (3.6 along a, 4.7 along b and 3.3 along c). The plasmon is given for light polarised along b, where the crystal conducts best. That polarisation's ε₁ first rises through zero at 3.36 eV, but with an ε₂ of 9.2 that is too damped to count as a plasmon. The lowest zero that is sharp, or has little loss, is the plasmon at 13.89 eV.", "For light polarised along b, the ε₂ of the transitions between bands is already over 1 at 0.3 eV, the lowest energy that is looked at, so no onset is given. A clear window, in which it stays under 1 just above the plasmon, is looked for only where the plasmon lies under 5 eV.", "At 633 nm, by axis, ε is 1.1 + 18i along a, −7.5 + 24i along b and 1.5 + 17i along c. Depending on the polarisation, it reflects 51% along a, 63% along b and 50% along c, a contrast of 13 points.", "The absorption of a small sphere of it in water has no strong, clear peak between 0.5 and 5 eV, but rises to 39 μm² per μm³ by 5 eV. The sphere's plasmon needs ε₁ near −3.5 and a small ε₂.", "From 1.53 eV to 3.35 eV, ε₁ is negative for one polarisation and positive for another, and that is the widest of several such stretches. But to count as hyperbolic it has to be larger in size than ε₂ in both, and no such range is 0.05 eV wide. Within that stretch it comes nearest at 2.31 eV, where ε is 6.4 + 14i along a, −6.4 + 14i along b and 3.1 + 14i along c."]}, "run_times": {"this_property": ["r²SCAN single point with independent-particle optics (4 atoms, 756 k-points, 378-point k-mesh for the optics, 81 bands, k·p interpolation between the k-points): 60 s on 4 vCPUs (AMD EPYC)."]}}